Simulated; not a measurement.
{"formula": "MnFeF5·2H2O", "space_group": "Imma", "property": "refractive index and optical absorption", "method": {"name": "r²SCAN+U by independent particles, moved to HSE06's gap, without excitons, local fields, phonons or spin–orbit coupling", "program": "dft", "known_error": "We have no test on magnets, and in our tests on 54 other crystals with direct gaps over 1.2 eV, it missed the refractive index measured below the gap by 3% on average."}, "notes": ["In a magnet one shift for all transitions is crude, and those within an ion's own shell, which colour many such crystals, are missing.", "The onsets share the error of HSE06's gap. In our tests on 44 magnetic insulators of 3d metals, HSE06 missed the measured gap, mostly an edge of absorption, by 0.7 eV on average, and was usually too wide.", "Coordinates of k are in the reciprocal axes of the conventional cell.", "The remaining notes are on the crystal's structure and ground state.", "In our tests on five chlorides and bromides, the gap in r²SCAN with a U was up to 1.5 eV too narrow. We have tested no fluoride, whose gap may be several eV too narrow.", "r²SCAN+U can choose the wrong magnetic order, or give one to a crystal that really has none."], "caution": "The crystal's structure or ground state is in some doubt; see the notes after the results.", "values": {"refractive_index_at_long_wavelengths": 1.55, "electronic_permittivity": 2.41, "refractive_index_at_589_nm": 1.62, "refractive_index_at_589_nm_by_polarisation": {"along a": 1.6, "along b": 1.68, "along c": 1.59}, "birefringence_at_long_wavelengths": 0.045, "birefringence_at_589_nm": 0.09, "abbe_number": null, "onset_of_direct_absorption_at_1_per_μm_eV": 2.67, "onset_above_band_gap_eV": 0.09, "onset_of_direct_absorption_at_10_per_μm_eV": 2.79, "direct_absorption_at_589_nm_per_μm": 0, "efficiency_of_an_ideal_solar_cell_0.5_μm_thick_by_direct_absorption_percent": 8.6}, "structure": {"cell": {"a": 7.58, "b": 10.953, "c": 6.614}, "sites": [["Mn", "4a", 0, 0, 0], ["Fe", "4c", 0.25, 0.25, 0.25], ["O", "8h", 0, 0.0678, 0.6948], ["H", "16j", 0.1024, 0.0897, 0.6142], ["F", "4e", 0, 0.25, 0.3269], ["F", "16j", 0.2085, 0.1243, 0.0504]], "relaxed_in": "r²SCAN+U (U = 1.7 eV on Mn and 2.5 eV on Fe)", "starting_structure": "a measured one from the Crystallography Open Database"}, "ground_state": {"method": "r²SCAN+U", "program": "dft", "energy_above_hull_meV_per_atom": 0, "magnetic_order": "ferrimagnetic"}, "notes_on_the_results": {"notes": ["Every transition is moved up by 1.00 eV, which makes the least direct gap 2.58 eV, as in HSE06. That is also its band gap.", "The transition across r²SCAN+U's least direct gap, at the zone-boundary point k = (0, 1, 0), is weak: its Kane energy 2|p|²/m is 0.01 eV, as a mean over polarisations (0.04 along a, 0.00 along b and 0.00 along c). That is summed over the 2 transitions within about 0.03 eV of the lowest. No transition at that point up to 3.0 eV higher has a mean Kane energy of 1 eV.", "Some polarisation reaches 1 per μm at 2.63 eV, and at 2.72 eV all of them do, a spread of 0.09 eV. By axis, it is first reached at 2.63 eV along a, 2.70 eV along b and 2.72 eV along c.", "Up to 10 eV, the mean ε₂, smoothed, has 6 peaks, of which the lowest in energy and the most prominent are 1.5 at 2.9 eV, 1.1 at 4.2 eV, 1.1 at 6.5 eV and 1.3 at 9.2 eV.", "The mean index rises by 0.1382 from 656 to 486 nm, for an Abbe number of 4.5, which doesn't count, since the crystal absorbs at or near those wavelengths.", "Sunlight (AM1.5G) offers 5.2 mA/cm² above the band gap of 2.58 eV, of which a film 500 nm thick on a mirror, with no reflection at its front, absorbs 4.1. With only the radiative loss of a perfect absorber with that gap, a film's efficiency would be 8.6%.", "The remaining notes are on the crystal's structure and ground state.", "A non-collinear magnetic order, of which none was calculated, is likely to be lower."]}, "run_times": {"this_property": ["HSE06 single point with band energies (26 atoms, 32 k-points, bands at 1 k-point, spin-polarised): 72 s on 16 vCPUs (AMD EPYC).", "r²SCAN+U single point with independent-particle optics, 2 runs (26 atoms, 144 k-points, spin-polarised): 23 s (1 k-point for the optics, 55 empty bands) and 9.4 min (86 empty bands) on 16 vCPUs (AMD EPYC).", "Together these used 2.9 vCPU-hours."]}}